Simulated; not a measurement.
{"formula": "CaZnAl3", "space_group": "I-4m2", "property": "optical response and colour of a metal", "method": {"name": "r²SCAN", "program": "dft", "known_error": "In our tests on 21 metals, its reflectance near 633 nm missed the measured one by 4 percentage points in the median, but by 19 to 28 in copper, TiN and AuAl₂, and in an earlier test by 38 in VN."}, "notes": ["The spectrum is that of independent particles, without local fields or spin–orbit coupling. The free electrons' damping isn't calculated, but taken as 0.1 eV. The transitions between bands are smeared by 0.1 eV, and their lifetimes, which would smooth peaks and dips, are left out.", "A reflectance is a flat surface's at normal incidence, and the colour is that of its mirror reflection in daylight. They and ε are means over polarisations. The film is free-standing and has that mean ε, and the sunlight is AM1.5G. The sphere is far smaller than the wavelength, and a value for a range is a mean over photon energy.", "The lowest plasmon is taken as the first energy at which ε₁ rises through zero with an ε₂ under 2, or under 5 if that zero is sharp. The strongest peak of energy loss can lie far higher. Over 8 eV ε₁ often grazes zero, so the plasmon can be many eV wide, and another zero could have counted. Its energy hasn't been tested against measurement."], "structure": {"cell": {"a": 4.219, "c": 11.332}, "sites": [["Ca", "2a", 0, 0, 0], ["Zn", "2c", 0, 0.5, 0.25], ["Al", "2d", 0, 0.5, 0.75], ["Al", "4e", 0, 0, 0.3869]], "relaxed_in": "r²SCAN", "starting_structure": "a calculated one from the Open Quantum Materials Database"}, "values": {"unscreened_plasma_energy_of_free_electrons_eV": 4.69, "least_unscreened_plasma_energy_over_polarisations_eV": 2.89, "polarisation_of_plasmon_and_onset": "across c", "lowest_plasmon_eV": 13.17, "interband_onset_eV": null, "reflectance_percent": {"450 nm": 67, "550 nm": 57, "633 nm": 58, "650 nm": 57}, "permittivity_at_633_nm": {"ε1": 6.5, "ε2": 31}, "interband_ε2": {"0.5 eV": 14, "0.75 eV": 32, "1 eV": 34, "1.25 eV": 20, "1.5 eV": 22, "2 eV": 31, "3 eV": 21, "5 eV": 4.3}, "colour_CIELAB": {"L*": 81, "a*": 5, "b*": -7, "C*": 8}, "sunlight_absorbed_by_an_opaque_piece_percent": 40, "daylight_through_a_10_nm_film_percent": 15, "width_of_hyperbolic_range_eV": 0.08, "absorption_of_a_small_sphere_in_water_um2_per_um3": {"400 to 700 nm": 8.7, "700 to 1350 nm": 5.0}, "mean_interband_ε2_from_800_to_2500_nm": 26}, "ground_state": {"method": "r²SCAN", "program": "dft", "energy_above_hull_meV_per_atom": 60, "magnetic_order": "none"}, "notes_on_the_results": {"notes": ["The free electrons' plasma energy is 4.69 eV (5.4 across c and 2.9 along c). The plasmon is given for light polarised across c, where the crystal conducts best. That polarisation's ε₁ first rises through zero at 1.35 eV, but with an ε₂ of 15 that is too damped to count as a plasmon. The lowest zero that is sharp, or has little loss, is the plasmon at 13.17 eV.", "Up to 8 eV, the mean ε₂ of the transitions between bands has local peaks of 42 at 0.9 eV, 31 at 2.0 eV and 33 at 2.6 eV. For light polarised across c, the ε₂ of the transitions between bands is already over 1 at 0.3 eV, the lowest energy that is looked at, so no onset is given. A clear window, in which it stays under 1 just above the plasmon, is looked for only where the plasmon lies under 5 eV.", "Between 0.5 and 5 eV, a small sphere of it in water absorbs with its most prominent peak at 1.35 eV, where its cross-section for each volume is 7.0 μm² per μm³ and ε is −0.19 + 15i for the polarisation that absorbs most. By 5 eV that cross-section has risen further, to 79. The sphere's plasmon needs ε₁ near −3.5 and a small ε₂.", "From 0.50 eV to 0.58 eV the crystal is hyperbolic: ε₁ is negative for one polarisation and positive for another, and in both larger in size than ε₂. The loss matters least at 0.55 eV, where ε is −46 + 35i across c and 25 + 19i along c. Its lower end is set by the positive ε₁, and just beyond it ε is 17 + 17i along c. Its upper end is set by the negative ε₁, and just beyond it ε is −35 + 36i across c.", "The remaining notes are on the crystal's structure and ground state.", "The crystal lies 60 meV per atom above another structure of this formula, one from OQMD in space group I4mm."]}, "run_times": {"this_property": ["r²SCAN single point with independent-particle optics (5 atoms, 576 k-points, 51 bands, k·p interpolation between the k-points): 60 s on 4 vCPUs (Intel Xeon)."]}}